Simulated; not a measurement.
{"formula": "Ti2PdN", "space_group": "P6_3/mmc", "property": "optical response and colour of a metal", "method": {"name": "r²SCAN", "program": "dft", "known_error": "In our tests on 21 metals, its reflectance near 633 nm missed the measured one by 4 percentage points in the median, but by 19 to 28 in copper, TiN and AuAl₂, and in an earlier test by 38 in VN."}, "notes": ["The spectrum is that of independent particles, without local fields or spin–orbit coupling. The free electrons' damping isn't calculated, but taken as 0.1 eV. The transitions between bands are smeared by 0.1 eV, and their lifetimes, which would smooth peaks and dips, are left out.", "A reflectance is a flat surface's at normal incidence, and the colour is that of its mirror reflection in daylight. They and ε are means over polarisations. The film is free-standing and has that mean ε, and the sunlight is AM1.5G. The sphere is far smaller than the wavelength, and a value for a range is a mean over photon energy. The dip is the lowest clear local minimum from 390 to 750 nm, and its place is only rough.", "The lowest plasmon is taken as the first energy at which ε₁ rises through zero with an ε₂ under 2, or under 5 if that zero is sharp. The strongest peak of energy loss can lie far higher. Over 8 eV ε₁ often grazes zero, so the plasmon can be many eV wide, and another zero could have counted. Its energy hasn't been tested against measurement."], "values": {"unscreened_plasma_energy_of_free_electrons_eV": 3.97, "least_unscreened_plasma_energy_over_polarisations_eV": 3.56, "polarisation_of_plasmon_and_onset": "across c", "lowest_plasmon_eV": 11.69, "interband_onset_eV": null, "reflectance_percent": {"450 nm": 51, "550 nm": 48, "633 nm": 60, "650 nm": 61}, "permittivity_at_633_nm": {"ε1": -5.8, "ε2": 19}, "dip_in_reflectance": {"wavelength_nm": 510, "reflectance_percent": 45}, "interband_ε2": {"0.5 eV": 82, "0.75 eV": 49, "1 eV": 32, "1.25 eV": 27, "1.5 eV": 27, "2 eV": 17, "3 eV": 16, "5 eV": 9.7}, "plasmonic_quality_−ε1/ε2_at_633_nm": 0.31, "colour_CIELAB": {"L*": 76, "a*": 9, "b*": 0, "C*": 9}, "sunlight_absorbed_by_an_opaque_piece_percent": 41, "daylight_through_a_10_nm_film_percent": 29, "width_of_hyperbolic_range_eV": 0.0, "absorption_of_a_small_sphere_in_water_um2_per_um3": {"400 to 700 nm": 15, "700 to 1350 nm": 5.0}, "mean_interband_ε2_from_800_to_2500_nm": 40}, "structure": {"cell": {"a": 2.965, "c": 13.308}, "sites": [["Ti", "4f", "1/3", "2/3", 0.5883], ["Pd", "2c", "1/3", "2/3", 0.25], ["N", "2a", 0, 0, 0]], "relaxed_in": "r²SCAN", "starting_structure": "a calculated one, made by putting other elements into a structure from the Materials Project or the Crystallography Open Database and relaxing it with the learned potential PET-OMat"}, "ground_state": {"method": "r²SCAN", "program": "dft", "energy_above_hull_meV_per_atom": 53, "magnetic_order": "none"}, "notes_on_the_results": {"notes": ["The free electrons' plasma energy is 3.97 eV (4.2 across c and 3.6 along c). The plasmon is given for light polarised across c, where the crystal conducts best. That polarisation's ε₁ first rises through zero at 1.33 eV, but with an ε₂ of 22 that is too damped to count as a plasmon. The lowest zero that is sharp, or has little loss, is the plasmon at 11.69 eV.", "Up to 8 eV, the mean ε₂ of the transitions between bands has local peaks of 18 at 2.7 eV and 11 at 4.7 eV. For light polarised across c, the ε₂ of the transitions between bands is already over 1 at 0.3 eV, the lowest energy that is looked at, so no onset is given. A clear window, in which it stays under 1 just above the plasmon, is looked for only where the plasmon lies under 5 eV.", "Between 0.5 and 5 eV, a small sphere of it in water absorbs with its most prominent peak at 3.92 eV, where its cross-section for each volume is 63 μm² per μm³ and ε is −2.7 + 5.2i for the polarisation that absorbs most. The sphere's plasmon needs ε₁ near −3.5 and a small ε₂.", "From 2.69 eV to 4.12 eV, ε₁ is negative for one polarisation and positive for another, and that is the widest of several such stretches. But to count as hyperbolic it has to be larger in size than ε₂ in both, and no such range is 0.05 eV wide. Within that stretch it comes nearest at 3.44 eV, where ε is −6.9 + 12i across c and 4.4 + 11i along c.", "The remaining notes are on the crystal's structure and ground state.", "Another structure of this formula, one from Alexandria in space group Cmcm, lies 31 meV per atom below the crystal."]}, "run_times": {"this_property": ["r²SCAN single point with independent-particle optics (8 atoms, 900 k-points, 111 bands, k·p interpolation between the k-points): 1.9 min on 4 vCPUs (Intel Xeon)."]}}